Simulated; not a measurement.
{"formula": "Li2Co(CO3)(SO4)", "space_group": "P2_1/m", "property": "electric field gradients and quadrupole couplings", "method": {"name": "r²SCAN+U (U = 2.3 eV on Co)", "program": "dft", "known_error": "In our tests on 74 crystals, none a known magnet or with a U, 83 quadrupole couplings lay typically 10% from the measured ones, but small ones can be far off, and in four salts with nearly degenerate d orbitals Fe's Mössbauer splittings were mostly 1.6 to 3 times too large."}, "notes": ["The gradients are for atoms at rest. Vzz is the tensor's principal value of largest size. A coupling is the size of eQVzz/h, for the isotope's tabulated quadrupole moment Q (Stone, IAEA, INDC(NDS)-0833, 2021). A site's number counts its element's sites in the structure's order.", "The gradients are those of the magnetic state, whose order, uneven filling of the orbitals or slight distortion can give a site a gradient or an asymmetry that the structure's symmetry forbids. Where it makes a site's atoms differ, the largest is given. An NQR line leaves out the hyperfine field of that order, which would split it.", "The remaining notes are on the crystal's structure and ground state.", "In our tests on oxides, the gap in r²SCAN with a U missed measured ones by 0.5 eV on average, and was about as often too wide as too narrow.", "r²SCAN+U can choose the wrong magnetic order, or give one to a crystal that really has none."], "caution": "The crystal's structure or ground state is in some doubt; see the notes after the results.", "values": {"sites": {"Li": {"Vzz_1e21_V_per_m2": 0.154, "asymmetry": 0.79, "isotope": "7Li", "quadrupole_coupling_size_MHz": 0.149, "highest_NQR_line_MHz": 0.082}, "Co": {"Vzz_1e21_V_per_m2": -9.79, "asymmetry": 0.09, "Vzz_axis": "along c", "isotope": "59Co", "quadrupole_coupling_size_MHz": 99.5, "highest_NQR_line_MHz": 21.3}, "C": {"Vzz_1e21_V_per_m2": 3.26, "asymmetry": 0.22}, "S": {"Vzz_1e21_V_per_m2": -0.41, "asymmetry": 0.12, "isotope": "33S", "quadrupole_coupling_size_MHz": 0.681, "highest_NQR_line_MHz": 0.341}, "O1": {"Vzz_1e21_V_per_m2": 13.8, "asymmetry": 0.09, "isotope": "17O", "quadrupole_coupling_size_MHz": 8.53, "highest_NQR_line_MHz": 2.56}, "O2": {"Vzz_1e21_V_per_m2": 11.5, "asymmetry": 0.6, "isotope": "17O", "quadrupole_coupling_size_MHz": 7.12, "highest_NQR_line_MHz": 2.01}, "O3": {"Vzz_1e21_V_per_m2": 13.6, "asymmetry": 0.15, "isotope": "17O", "quadrupole_coupling_size_MHz": 8.44, "highest_NQR_line_MHz": 2.52}, "O4": {"Vzz_1e21_V_per_m2": -13.6, "asymmetry": 0.75, "isotope": "17O", "quadrupole_coupling_size_MHz": 8.43, "highest_NQR_line_MHz": 2.33}, "O5": {"Vzz_1e21_V_per_m2": 11.8, "asymmetry": 0.69, "isotope": "17O", "quadrupole_coupling_size_MHz": 7.33, "highest_NQR_line_MHz": 2.04}, "O6": {"Vzz_1e21_V_per_m2": 13.8, "asymmetry": 0.24, "isotope": "17O", "quadrupole_coupling_size_MHz": 8.54, "highest_NQR_line_MHz": 2.53}}}, "structure": {"cell": {"a": 4.877, "b": 6.347, "c": 8.879, "beta": 96.83}, "sites": [["Li", "4f", 0.2107, 0.015, 0.3215], ["Co", "2e", 0.7633, 0.25, 0.148], ["C", "2e", 0.7219, 0.25, 0.4286], ["S", "2e", 0.2454, 0.25, 0.9077], ["O", "2e", 0.1425, 0.25, 0.0565], ["O", "2e", 0.5125, 0.25, 0.3218], ["O", "2e", 0.5518, 0.25, 0.9321], ["O", "2e", 0.6882, 0.25, 0.5676], ["O", "2e", 0.9635, 0.25, 0.3821], ["O", "4f", 0.1463, 0.0641, 0.8164]], "relaxed_in": "r²SCAN+U (U = 2.3 eV on Co)", "starting_structure": "a calculated one from the Materials Project"}, "ground_state": {"method": "r²SCAN+U", "program": "dft", "energy_above_hull_meV_per_atom": 76, "magnetic_order": "antiferromagnetic"}, "notes_on_the_results": {"notes": ["By Löwdin's projections, Co's d orbitals hold 7.22 electrons, and dxy + dx²−y² − (dxz + dyz)/2 − dz² is −0.30, with z along the axis of Vzz. These counts move charge from anions to cations, so they compare only between sites with like neighbours, and to about 0.03 electron. A positive imbalance makes Vzz more positive, but uneven p orbitals, which aren't counted, often outweigh it.", "The remaining notes are on the crystal's structure and ground state.", "The electrons with a U may settle in several states, and this is the lowest that a search found in this cell."]}, "run_times": {"this_property": ["r²SCAN+U single point with electric field gradients (48 atoms, 72 k-points, spin-polarised): 2.0 min on 16 vCPUs (Intel Xeon).", "r²SCAN+U single point (48 atoms, 72 k-points, spin-polarised): 84 s on 16 vCPUs (Intel Xeon).", "Together these used 55 vCPU-minutes."]}}